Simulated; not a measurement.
{"material": "amorphous SiO₂/largely crystalline HfO₂ with an oxide layer of 75% Dy and 25% Nb", "family": "dipole layers between amorphous silica and largely crystalline hafnia", "design": {"dopant": "Dy", "codopant": "Nb", "share": 25}, "added_cations_1e14_per_cm2": {"Dy": 5.44, "Nb": 1.81}, "method": "Learned potentials made this structure. NEP89 quenched the two films, and PET-MAD relaxed them, and then, with every mass set to 25 u, melted the middle of the stack at 5000 K, held it at 3200 K for 4.5 ps, cooled it to 1400 K in 9 ps and then to 100 K, and relaxed it. r²SCAN in our DFT code at 500 eV (PAW, Γ point, dipole correction) then relaxed it for up to 12 steps, towards 0.12 eV/Å. Atoms tagged 0 stayed where the potentials put them, and those tagged 2 moved as one body. The undoped stacks' and crystalline oxides' values were calculated beforehand in our DFT code, with the same PAW files. A threshold shift is the vacuum step of a blank, which is the same stack with a layer of HfO₂, less this stack's. The learned potential is poor for open 4f shells, so it melted Y in place of Dy, and only the DFT relaxation tells the two apart. There Dy is trivalent, with its 4f electrons held in the core, so their levels are left out of the gap.", "check_against_measurements": "This method missed its check: for six elements, differences between mean shifts were 0.32 V off, where 0.25 was allowed and predicting no change gives 0.44. That supports a large change's direction, and not its size. The other quantities are unchecked. Measured with Dy alone, in other stacks: about −0.25 V from a 1 nm cap, of which an unknown share reached the interface (Van Elshocht et al., Journal of Vacuum Science and Technology B 27, 209, 2009). No measured shift was compared for Nb.", "limits": "There is no silicon channel, gate metal or fixed charge, and the layer was put at the interface by hand. The potentials have no explicit long-range electrostatics. PET-MAD's energies favour large dipoles more than r²SCAN's do, so it probably exaggerates differences between layers. The slab's free faces can set its gap. The melt's height is fixed by an assumed volume for each oxide, which the added thickness mostly repeats.", "note": "This is one small glass. Its step scatters from glass to glass by 0.6 to 1.2 V, depending on the layer, so only the mean of many is a prediction. A state's shares are as our DFT code divides it among the atoms, and another division would give other shares.", "caution": "Some of these results are doubtful; see the notes after them.", "zero_of_the_shifts": "The blank only adds HfO₂ to HfO₂, which should shift nothing, yet its vacuum step lies 0.26 ± 0.05 V from that of the stack with no layer, for an unknown cause. So the zero of these shifts is unsure by about that much, and those from the blank were mostly more negative than the measured ones.", "threshold_shift_of_all_cells_V": {"mean": -0.32, "standard_error": 0.066, "cells": 128, "mean_from_the_stack_with_no_layer": -0.056}, "r2SCAN": {"vacuum_step_hafnia_less_silica_eV": -1.919, "slab_gap_eV": 3.728, "highest_filled_state_shares": {"O": 0.95, "Si": 0.0, "Hf": 0.05, "Dy": 0.0, "Nb": 0.0}, "lowest_empty_state_shares": {"O": 0.32, "Si": 0.0, "Hf": 0.05, "Dy": 0.03, "Nb": 0.6}, "threshold_shift_V": 0.829, "largest_force_left_eV_per_angstrom": 0.044, "dopants": {"Dy": {"effective_coordination_number": 5.72, "oxygen_bond_angstrom": 2.281, "share_of_its_oxygens_on_Si": 0.4, "share_of_its_oxygens_on_Hf": 0.6}, "Nb": {"effective_coordination_number": 4.84, "oxygen_bond_angstrom": 1.914, "share_of_its_oxygens_on_Si": 0.3, "share_of_its_oxygens_on_Hf": 0.5}}, "Si_O_Si_bridges": 42, "oxygens_on_one_Si": 12, "O_O_bonds": 0}, "structure_from_the_learned_potentials": {"cell_angstrom": [10.5, 10.5, 29.0], "elements": "O O O Si O O Si Si O O O O O O Si O O Si Si O O O Si O O Si Si Si Si O O O Si Si O O O O O O O O O Si O Si O O O O O O Si Si Si O Si O Si O Si O O Si O Si Si O O O O O O O Hf Hf O O O Hf O O O Hf O Hf Hf O O O O Hf O Hf O O Hf O Hf O Hf O O Hf O Hf O O O O O O Hf O O O O Hf Hf Hf O O O O O Hf O Hf O O O Hf Hf Hf O O Hf O Hf O O O O O O O O Dy Dy O O Nb Nb O O Dy O O Dy Dy O O Dy O O O", "tags": "0101010001001100011110011111000000101000011100110011001110000000111100112121111221111222211111112111122221221222211122112221111212112112212211211111111111111111111111", "positions_angstrom": [[1.491, 1.993, 8.661], [2.908, 3.62, 10.357], [9.067, 2.102, 5.155], [6.533, 9.389, 10.483], [9.126, 8.83, 7.313], [4.674, 7.659, 12.988], [10.117, 4.784, 8.037], [3.852, 3.66, 6.324], [1.049, 8.034, 7.379], [5.549, 8.571, 9.543], [8.272, 7.332, 5.312], [5.706, 0.946, 7.882], [7.15, 2.1, 9.679], [0.371, 10.162, 8.74], [5.2, 6.271, 6.939], [8.322, 10.027, 5.117], [3.523, 3.583, 7.884], [0.56, 1.004, 9.621], [3.676, 3.564, 11.782], [0.778, 3.732, 15.001], [6.575, 4.509, 15.106], [2.605, 4.09, 5.412], [10.39, 8.672, 8.315], [1.172, 0.688, 11.064], [8.431, 3.742, 11.278], [8.331, 2.218, 10.783], [6.676, 5.877, 15.987], [9.507, 4.916, 11.1], [1.323, 4.971, 5.786], [8.034, 4.657, 5.509], [4.728, 7.453, 5.933], [4.507, 6.543, 8.386], [7.152, 0.854, 8.633], [3.943, 8.838, 6.229], [3.329, 7.788, 10.471], [4.949, 4.838, 6.234], [10.162, 4.813, 9.628], [9.481, 3.463, 7.333], [6.614, 1.457, 5.436], [8.233, 0.871, 7.414], [0.058, 4.29, 5.047], [7.575, 10.076, 9.471], [3.892, 1.972, 12.192], [4.144, 7.962, 9.062], [1.112, 4.947, 7.414], [1.286, 8.006, 5.767], [9.646, 1.745, 9.982], [3.769, 1.269, 9.718], [4.82, 10.1, 5.802], [6.773, 6.34, 7.2], [0.11, 4.74, 12.267], [9.864, 8.005, 9.715], [9.26, 3.594, 5.716], [5.319, 1.043, 6.292], [2.949, 2.606, 9.094], [3.376, 9.931, 11.944], [4.151, 0.707, 11.215], [9.29, 6.03, 7.397], [9.034, 8.709, 5.688], [0.013, 8.662, 5.039], [8.076, 6.075, 6.316], [2.578, 8.879, 5.378], [1.52, 6.485, 5.289], [8.101, 0.973, 5.791], [7.529, 8.472, 11.339], [3.432, 8.241, 12.079], [9.068, 7.912, 11.144], [2.047, 7.991, 12.849], [3.565, 8.89, 7.808], [4.25, 2.17, 5.896], [5.671, 0.058, 11.236], [3.973, 4.843, 17.765], [6.894, 5.491, 23.255], [6.46, 0.416, 19.675], [4.182, 5.728, 23.355], [2.63, 9.083, 19.258], [1.56, 2.228, 17.141], [0.115, 5.303, 21.295], [4.161, 3.585, 15.14], [4.298, 1.826, 23.394], [8.206, 0.377, 23.397], [9.443, 0.101, 14.28], [7.429, 4.075, 20.091], [5.851, 8.887, 18.835], [0.225, 6.639, 14.502], [6.963, 7.419, 22.568], [1.4, 3.684, 21.786], [5.26, 7.441, 23.788], [10.48, 3.609, 23.374], [5.918, 9.13, 16.902], [7.848, 8.375, 18.777], [5.913, 2.722, 15.85], [5.167, 6.547, 15.755], [8.171, 1.841, 19.104], [8.269, 1.545, 21.061], [6.665, 2.295, 17.807], [9.556, 9.199, 23.19], [0.842, 7.942, 19.555], [0.842, 5.723, 19.158], [4.247, 2.105, 17.095], [0.74, 2.023, 18.965], [8.022, 8.177, 23.961], [8.309, 6.301, 21.424], [9.172, 5.228, 22.948], [5.689, 2.075, 21.961], [2.762, 4.065, 16.483], [2.712, 2.235, 22.313], [4.892, 5.515, 21.54], [1.709, 0.431, 19.769], [2.328, 5.141, 22.792], [2.976, 0.118, 23.554], [8.481, 9.132, 21.479], [6.384, 3.997, 21.806], [3.581, 8.93, 15.321], [3.198, 9.447, 21.248], [1.516, 5.688, 17.338], [10.255, 6.888, 23.434], [4.171, 9.055, 23.024], [4.308, 5.697, 19.505], [5.489, 8.438, 15.089], [4.629, 3.776, 23.869], [5.49, 0.136, 23.514], [8.017, 3.415, 22.853], [8.81, 6.329, 11.372], [10.043, 8.445, 16.506], [7.8, 5.951, 19.334], [4.032, 7.756, 18.746], [9.383, 1.92, 22.731], [7.079, 9.458, 14.159], [0.204, 0.471, 23.342], [1.567, 3.747, 19.685], [5.007, 1.823, 18.925], [6.826, 0.235, 21.889], [9.738, 8.735, 18.409], [7.458, 7.05, 15.19], [2.875, 7.469, 23.25], [1.685, 0.339, 21.821], [6.035, 6.821, 19.656], [1.292, 6.946, 22.043], [5.796, 8.89, 21.621], [0.32, 1.978, 21.199], [9.598, 3.081, 18.57], [0.834, 8.915, 22.157], [4.161, 10.416, 18.693], [5.803, 1.206, 14.605], [2.493, 6.21, 20.329], [2.695, 4.396, 12.83], [1.098, 10.027, 12.802], [3.064, 0.302, 16.305], [1.84, 9.369, 17.428], [7.995, 1.371, 12.159], [7.622, 0.787, 13.933], [1.115, 5.119, 13.827], [8.093, 2.088, 15.26], [9.59, 0.435, 18.516], [1.76, 7.559, 15.983], [9.585, 6.453, 18.631], [2.638, 5.701, 15.028], [9.07, 8.273, 14.526], [10.412, 1.737, 15.536], [7.105, 5.532, 17.479], [1.549, 0.605, 14.744], [4.594, 5.366, 13.808], [9.85, 8.599, 12.378], [4.738, 3.521, 19.922], [5.055, 4.328, 11.999]]}, "structure_after_r2SCAN": {"cell_angstrom": [10.5, 10.5, 29.0], "elements": "O O O Si O O Si Si O O O O O O Si O O Si Si O O O Si O O Si Si Si Si O O O Si Si O O O O O O O O O Si O Si O O O O O O Si Si Si O Si O Si O Si O O Si O Si Si O O O O O O O Hf Hf O O O Hf O O O Hf O Hf Hf O O O O Hf O Hf O O Hf O Hf O Hf O O Hf O Hf O O O O O O Hf O O O O Hf Hf Hf O O O O O Hf O Hf O O O Hf Hf Hf O O Hf O Hf O O O O O O O O Dy Dy O O Nb Nb O O Dy O O Dy Dy O O Dy O O O", "tags": "0101010001001100011110011111000000101000011100110011001110000000111100112121111221111222211111112111122221221222211122112221111212112112212211211111111111111111111111", "positions_angstrom": [[1.491, 1.993, 8.661], [2.931, 3.593, 10.301], [9.067, 2.102, 5.155], [6.578, 9.335, 10.458], [9.126, 8.83, 7.313], [4.828, 7.715, 12.766], [10.117, 4.784, 8.037], [3.852, 3.66, 6.324], [1.049, 8.034, 7.379], [5.523, 8.546, 9.575], [8.272, 7.332, 5.312], [5.706, 0.946, 7.882], [7.13, 2.116, 9.654], [0.356, 10.137, 8.84], [5.2, 6.271, 6.939], [8.322, 10.027, 5.117], [3.523, 3.583, 7.884], [0.548, 1.048, 9.611], [3.832, 3.565, 11.63], [1.049, 3.728, 14.942], [6.864, 4.604, 14.773], [2.605, 4.09, 5.412], [10.39, 8.672, 8.315], [1.182, 0.892, 11.062], [8.421, 3.823, 11.203], [8.356, 2.303, 10.687], [6.962, 5.952, 15.676], [9.611, 4.9, 11.123], [1.323, 4.971, 5.786], [8.034, 4.657, 5.509], [4.728, 7.453, 5.933], [4.507, 6.543, 8.386], [7.152, 0.854, 8.633], [3.943, 8.838, 6.229], [3.261, 7.804, 10.459], [4.949, 4.838, 6.234], [10.196, 4.848, 9.624], [9.481, 3.463, 7.333], [6.614, 1.457, 5.436], [8.233, 0.871, 7.414], [0.058, 4.29, 5.047], [7.584, 10.054, 9.435], [4.049, 1.996, 12.104], [4.12, 7.955, 9.063], [1.112, 4.947, 7.414], [1.286, 8.006, 5.767], [9.64, 1.826, 9.855], [3.81, 1.256, 9.647], [4.82, 10.1, 5.802], [6.773, 6.34, 7.2], [0.242, 4.513, 12.206], [9.884, 7.88, 9.633], [9.26, 3.594, 5.716], [5.319, 1.043, 6.292], [2.958, 2.58, 9.056], [3.41, 9.988, 11.812], [4.258, 0.728, 11.129], [9.29, 6.03, 7.397], [9.034, 8.709, 5.688], [0.013, 8.662, 5.039], [8.076, 6.075, 6.316], [2.578, 8.879, 5.378], [1.52, 6.485, 5.289], [8.101, 0.973, 5.791], [7.601, 8.374, 11.243], [3.505, 8.324, 12.035], [9.17, 7.906, 11.085], [2.224, 8.172, 13.02], [3.565, 8.89, 7.808], [4.25, 2.17, 5.896], [5.757, 0.041, 11.208], [4.429, 4.954, 17.436], [7.393, 5.653, 22.873], [6.929, 0.536, 19.322], [4.68, 5.89, 22.973], [3.101, 9.181, 18.892], [2.05, 2.309, 16.896], [0.6, 5.448, 20.926], [4.474, 3.651, 14.847], [4.797, 1.988, 23.012], [8.704, 0.539, 23.015], [9.723, 0.155, 14.171], [7.92, 4.24, 19.71], [6.344, 9.018, 18.534], [0.441, 6.578, 14.252], [7.462, 7.581, 22.186], [1.898, 3.846, 21.404], [5.759, 7.603, 23.406], [10.978, 3.771, 22.992], [6.373, 9.229, 16.602], [8.352, 8.523, 18.4], [6.246, 2.835, 15.592], [5.459, 6.635, 15.474], [8.604, 1.93, 18.689], [8.787, 1.696, 20.65], [7.052, 2.44, 17.511], [10.055, 9.361, 22.808], [1.301, 8.036, 19.273], [1.322, 5.894, 18.802], [4.633, 2.26, 16.855], [1.18, 2.156, 18.658], [8.521, 8.339, 23.579], [8.808, 6.463, 21.042], [9.671, 5.39, 22.566], [6.188, 2.237, 21.579], [3.138, 4.176, 16.233], [3.211, 2.397, 21.931], [5.391, 5.677, 21.158], [2.091, 0.504, 19.393], [2.826, 5.303, 22.41], [3.475, 0.28, 23.172], [8.98, 9.294, 21.098], [6.882, 4.159, 21.424], [3.978, 9.108, 15.049], [3.7, 9.625, 20.87], [1.985, 5.867, 17.006], [10.754, 7.05, 23.052], [4.67, 9.217, 22.642], [4.804, 5.864, 19.136], [5.836, 8.523, 14.838], [5.128, 3.938, 23.487], [5.988, 0.298, 23.132], [8.516, 3.577, 22.471], [9.069, 6.353, 11.546], [10.504, 8.531, 16.132], [8.277, 6.118, 18.955], [4.531, 7.885, 18.4], [9.882, 2.082, 22.349], [7.397, 9.499, 13.888], [0.703, 0.633, 22.96], [2.001, 3.9, 19.297], [5.426, 1.956, 18.636], [7.324, 0.397, 21.507], [10.252, 8.839, 18.031], [7.736, 7.111, 14.869], [3.374, 7.631, 22.868], [2.184, 0.501, 21.439], [6.544, 7.003, 19.344], [1.79, 7.108, 21.661], [6.295, 9.052, 21.239], [0.82, 2.143, 20.829], [10.036, 3.116, 18.046], [1.332, 9.077, 21.775], [4.584, 10.546, 18.36], [6.097, 1.223, 14.47], [3.0, 6.342, 19.963], [2.912, 4.444, 12.665], [1.195, 10.207, 12.752], [3.434, 0.469, 16.024], [2.242, 9.431, 17.11], [8.152, 1.396, 12.033], [7.913, 0.826, 13.801], [1.318, 5.037, 13.687], [8.382, 2.173, 15.088], [10.034, 0.545, 17.996], [2.162, 7.72, 15.469], [10.057, 6.579, 18.231], [2.927, 5.749, 14.721], [9.382, 8.269, 14.288], [10.647, 1.759, 15.553], [7.46, 5.642, 17.155], [1.791, 0.706, 14.625], [4.866, 5.434, 13.51], [10.006, 8.746, 12.176], [5.195, 3.666, 19.608], [5.225, 4.321, 11.72]]}, "notes_on_the_results": {"known_limit": "Where our DFT code holds a lanthanide's 4f shell in the core, it uses pslibrary's PAW files with an added f projector. That projector was set by agreement with VASP, so a repeat in VASP isn't wholly independent. "}, "run_times": ["melt and quench of 2 cells with the learned potential PET-MAD, 64 runs (166 atoms): 2,020 to 5,031 s each on 4 vCPUs (AMD EPYC, Intel Xeon).", "r²SCAN relaxation in our DFT code, 128 runs (166 atoms): 117 to 952 s each on 16 vCPUs (AMD EPYC, Intel Xeon).", "HSE06 single point in our DFT code, 4 runs (166 atoms): 514 to 1,185 s each on 16 vCPUs (AMD EPYC, Intel Xeon)."]}